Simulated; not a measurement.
{"formula": "Ca5Mn8O13", "space_group": "R3m", "property": "magnetocrystalline anisotropy and orbital moments", "method": {"name": "r²SCAN with spin–orbit coupling, in the projected form, by second variation", "program": "dft", "known_error": "On insulators with first-row d³ or high-spin d⁵ ions in our tests, it missed the measured anisotropy by up to 0.35 meV per magnetic atom. On eight of those in the DFT code, second variation missed by up to 0.13 meV, which was half of that crystal's measured value, and gave the wrong sign for one with a tiny anisotropy. r²SCAN has no unique form for spins that can tilt. On 60 random magnets with small cells, in the DFT code but with older PAW data and coarser k-meshes, the spin–orbit part in its multicollinear form, which we trust less, differed from the projected form's by a median of 21%, and had the other sign for 6. In the projected form, second variation came within 10% of self-consistent runs for 56 of the 58 of those that had both."}, "notes": ["These values belong to the calculated collinear order, which may well not be the real one, and another order would have others.", "The anisotropy is for 0 K, and includes the dipolar energy. We haven't tested the orbital moments against measurements.", "The remaining notes are on the crystal's structure and ground state.", "In our tests on oxides of divalent Mn or Ni, the gap in r²SCAN with a U was mostly too narrow, by up to 1.8 eV.", "r²SCAN+U can choose the wrong magnetic order, or give one to a crystal that really has none."], "caution": "Some of these results are doubtful; see the notes after them.", "structure": {"cell": {"a": 3.256, "c": 101.618}, "sites": [["Ca", "3a", 0, 0, 0], ["Ca", "3a", 0, 0, 0.0764], ["Ca", "3a", 0, 0, 0.1564], ["Ca", "3a", 0, 0, 0.4618], ["Ca", "3a", 0, 0, 0.8509], ["Mn", "3a", 0, 0, 0.2345], ["Mn", "3a", 0, 0, 0.3073], ["Mn", "3a", 0, 0, 0.3836], ["Mn", "3a", 0, 0, 0.5436], ["Mn", "3a", 0, 0, 0.6164], ["Mn", "3a", 0, 0, 0.6927], ["Mn", "3a", 0, 0, 0.7691], ["Mn", "3a", 0, 0, 0.9254], ["O", "3a", 0, 0, 0.0382], ["O", "3a", 0, 0, 0.1148], ["O", "3a", 0, 0, 0.1979], ["O", "3a", 0, 0, 0.2709], ["O", "3a", 0, 0, 0.347], ["O", "3a", 0, 0, 0.4234], ["O", "3a", 0, 0, 0.5036], ["O", "3a", 0, 0, 0.58], ["O", "3a", 0, 0, 0.653], ["O", "3a", 0, 0, 0.7293], ["O", "3a", 0, 0, 0.8091], ["O", "3a", 0, 0, 0.8891], ["O", "3a", 0, 0, 0.9618]], "relaxed_in": "r²SCAN+U (U = 1.7 eV on Mn)", "starting_structure": "a calculated one from the Materials Project"}, "values": {"anisotropy_constant_MJ_per_m3": -1.08, "anisotropy_energy_meV_per_magnetic_atom": -0.26, "easy_plane_at_right_angles_to": "c", "direction_is_clear_of_the_known_error": false, "orbital_moments_μB": {"spins along c": {"Mn1": 0.003, "Mn2": 0.003, "Mn3": 0.003, "Mn4": 0.003, "Mn5": 0.003, "Mn6": 0.003, "Mn7": 0.003, "Mn8": 0.003}, "spins along a": {"Mn1": 0.002, "Mn2": 0.002, "Mn3": 0.002, "Mn4": 0.002, "Mn5": 0.002, "Mn6": 0.002, "Mn7": 0.002, "Mn8": 0.002}}}, "ground_state": {"method": "r²SCAN+U", "program": "dft", "energy_above_hull_meV_per_atom": 24, "magnetic_order": "ferrimagnetic", "kind_of_order_is_decided_in_this_method": false}, "notes_on_the_results": {"notes": ["In the calculated order, spins are opposed in all of the Mn3–Mn6 pairs at 3.10 Å and in all of the Mn1–Mn4 pairs at 3.10 Å. An element's sites are numbered as they come in the structure. The real crystal's pattern can be another.", "Spin–orbit coupling is added to the collinear state by second variation. In r²SCAN the spin moments within atomic spheres are Mn1 4.23, Mn2 −4.25, Mn3 −4.24, Mn4 −4.25, Mn5 4.23, Mn6 4.24, Mn7 4.28, Mn8 −4.23, O2 0.12, O3 −0.12, O5 0.12, O6 0.12, O9 −0.12, O10 −0.12 μB. This calculation leaves out the U, so its moments and gap differ from the ground state's. Without spin–orbit coupling, and on a rough k-mesh, the gap is about 1.9 eV.", "The spins come out lying in the plane at right angles to c. Along c they cost 0.263 meV per magnetic atom more, so K = −1.08 MJ/m³. In our tests on insulators semilocal functionals have missed by as much as this K, so which direction is easiest is in some doubt.", "In meV per magnetic atom, the energy along a less that along c is made of +0.001 from spin–orbit coupling in second variation and −0.263 from the dipolar fields between the atoms (without a sample's shape). Half the change in each element's spin–orbit energy is Ca +0.000, Mn +0.000, O +0.000. That splits what two elements cause together equally between them, and would add up to the first part if second order were exact.", "Orbital moments are means over a site's atoms, projected on orthogonalised (Löwdin) atomic orbitals, in second variation, and positive where parallel to the atom's spin.", "The dipolar part is summed over the spin density of the run without spin–orbit coupling. It leaves out each atom's field on itself, taking an atom to be all the points that lie nearest to it. With touching spheres as the atoms, it would be −0.260 meV per magnetic atom, in place of −0.263.", "In its projected form, r²SCAN sees the spin density only along the direction that is being tested, so a tilt of the spins away from that direction has no exchange field.", "The finest k-mesh has 392 points, with a smearing of 0.05 eV. The directions are compared by their free energies at that smearing. The PAW data and the cutoff, of 594 eV, are the defaults of the DFT code.", "The remaining notes are on the crystal's structure and ground state.", "The magnetic order is undecided, since the lowest states are too close to rank with confidence. Its opposed Mn moments are equal, as in an antiferromagnet, and it counts as ferrimagnetic only because no symmetry relates their sites."]}, "run_times": {"this_property": ["r²SCAN single point (26 atoms, 49 k-points, spin-polarised): 28 s on 4 vCPUs (Intel Xeon).", "NumPy and SciPy, dipolar sum over the spin density: 25 s on 4 vCPUs (Intel Xeon).", "r²SCAN single point with force-theorem magnetic anisotropy, continued from the converged state, 2 runs (26 atoms, 49 k-points, spin-polarised): 82 s and 4.8 min (392-point k-mesh for the non-self-consistent bands) on 4 vCPUs (Intel Xeon).", "Together these used 28 vCPU-minutes."]}}